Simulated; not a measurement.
{"formula": "KCu2F5", "space_group": "C2/c", "property": "refractive index and optical absorption", "method": {"name": "r²SCAN by independent particles, moved to HSE06's gap, without excitons, local fields, phonons or spin–orbit coupling", "program": "dft", "known_error": "We have no test on magnets, and in our tests on 54 other crystals with direct gaps over 1.2 eV, it missed the refractive index measured below the gap by 3% on average."}, "notes": ["The onsets share the error of HSE06's gap. In our tests on 44 magnetic insulators of 3d metals, HSE06 missed the measured gap, mostly an edge of absorption, by 0.7 eV on average, and was usually too wide.", "Coordinates of k are in the reciprocal axes of the conventional cell.", "The remaining notes are on the crystal's structure and ground state.", "r²SCAN can choose the wrong magnetic order, or give one to a crystal that really has none."], "caution": "Some of these results are doubtful; see the notes after them.", "values": {"refractive_index_at_long_wavelengths": 1.52, "electronic_permittivity": 2.31, "refractive_index_at_589_nm": 1.54, "refractive_index_at_589_nm_by_polarisation": {"at 22° from c": 1.47, "along b": 1.56, "at 59° from a": 1.58}, "birefringence_at_long_wavelengths": 0.096, "birefringence_at_589_nm": 0.107, "abbe_number": 38, "onset_of_direct_absorption_at_1_per_μm_eV": 4.61, "onset_above_band_gap_eV": 0.04, "onset_of_direct_absorption_at_10_per_μm_eV": 4.7, "direct_absorption_at_589_nm_per_μm": 0, "efficiency_of_an_ideal_solar_cell_0.5_μm_thick_by_direct_absorption_percent": 0.0}, "structure": {"cell": {"a": 8.889, "b": 10.431, "c": 6.1, "beta": 127.78}, "sites": [["K", "4e", 0, 0.3524, 0.25], ["Cu", "4a", 0, 0, 0], ["Cu", "4c", 0.25, 0.25, 0], ["F", "4e", 0, 0.6791, 0.25], ["F", "8f", 0.1574, 0.1364, 0.2137], ["F", "8f", 0.1978, 0.1127, 0.7556]], "relaxed_in": "r²SCAN", "starting_structure": "a calculated one, made by putting other elements into a structure from the Materials Project or the Crystallography Open Database and relaxing it with the learned potential PET-OMat"}, "ground_state": {"method": "r²SCAN", "program": "dft", "energy_above_hull_meV_per_atom": 33, "magnetic_order": "antiferromagnetic"}, "notes_on_the_results": {"notes": ["Every transition is moved up by 3.25 eV, which makes the least direct gap 4.61 eV, as in HSE06. The band gap in HSE06 is 4.56 eV, and without phonons nothing is absorbed between the two.", "The transition across r²SCAN's least direct gap, at the zone-boundary point k = (0.5, 0.5, 0), is forbidden or nearly so: its Kane energy 2|p|²/m is under 0.01 eV. No transition at that point up to 3.0 eV higher has a mean Kane energy of 1 eV. But absorption is strong just above that gap, so the transition across the least direct gap doesn't describe the edge.", "The polarisations' onsets lie close together: their spread, from where one reaches 1 per μm to where all do, is 0.01 eV.", "Up to 12 eV, the mean ε₂, smoothed by 0.1 eV, has 7 peaks, of which the lowest in energy and the most prominent are 0.74 at 4.8 eV, 1.5 at 5.9 eV, 1.0 at 8.7 eV and 1.8 at 10.9 eV.", "The shift exceeds the gap that it corrects, so the strength of the absorption near the edge is uncertain. Where that absorption is strong, the index is uncertain too, even at long wavelengths. In a magnet one shift for all transitions is crude, and those within an ion's own shell, which colour many such crystals, are missing.", "The remaining notes are on the crystal's structure and ground state.", "The crystal's relaxation began in space group Imma with 16 atoms in the primitive cell, and didn't keep that symmetry.", "Without a U, the gap in r²SCAN of a compound with moments on an open d shell can be several times too narrow."]}, "run_times": {"this_property": ["HSE06 single point with band energies (16 atoms, 36 k-points, bands at 6 k-points, spin-polarised): 53 s on 16 vCPUs (Intel Xeon 6975P-C).", "r²SCAN single point with independent-particle optics (16 atoms, 180 k-points, 90-point k-mesh for the optics, 131 bands, k·p interpolation between the k-points, spin-polarised): 93 s on 16 vCPUs (Intel Xeon).", "r²SCAN single point with independent-particle optics (16 atoms, 180 k-points, 1 k-point for the optics, 21 empty bands, spin-polarised): 88 s on 16 vCPUs (Intel Xeon).", "Together these used 62 vCPU-minutes."]}}